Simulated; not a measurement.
{"subject": "Diffusion of one Rh adatom at a close-packed step of Cu(100)", "series": ["Adatoms at a close-packed step of Cu(100), in which the adatom changes", "Rh adatoms at a close-packed step of metals' fcc (100) faces, in which the substrate's metal changes"], "substrate": "The cell has Cu₈₀ and one adatom, in 10.07 × 11.54 Å at 84°, and is 22.9 Å high. It was cut from the fcc crystal (a = 3.561 Å in r²SCAN+rVV10), with close-packed rows along x, and its lowest 40 atoms are held. The slab is the vicinal (9 1 1) face, whose straight steps have no kinks and lie only four or five rows apart. The clean slab was relaxed in each semilocal method, also from one random shake, which found nothing lower by over 0.02 eV. No other reconstruction was tried, whatever the real face does.", "method": {"r²SCAN+rVV10": "Plane-wave PAW in the DFT code, with a cutoff of 450 eV (the middle of a smooth one), 3 × 3 k-points centred on Γ, Gaussian smearing of 0.15 eV extrapolated to zero, and a dipole correction. Spin is collinear, with a free moment. Each site and saddle is converged to 0.03 eV/Å on DFT's own forces, and each saddle's DFT curvature along its path is negative or nearly zero, unless a doubt says otherwise. Forces had an SCF tolerance of 1e-6 eV an atom, which is looser than the default. Each energy had the default, and the program's search for lower electronic states.", "PBEsol": "Converged in the same way at its own lattice constant (+0.1%), with a cutoff of 420 eV. Its points began at r²SCAN+rVV10's, and it had no search of its own for other sites or paths.", "RPBE": "Converged in the same way at its own lattice constant (+3.2%), with a cutoff of 420 eV. Its points began at r²SCAN+rVV10's, and it had no search of its own for other sites or paths.", "search": "The learned potential PET-MAD-S v1.6.0, corrected to this case's 24 r²SCAN+rVV10 points, proposed the structures. From 19 unlike places it found 4 sites and traced 6 paths between sites, and 1 exchange with one surface atom, of which DFT followed the lowest if it came within about 0.6 eV of the hops. Every energy here is DFT's, but which sites a saddle joins, and the stability of each point in other directions, rest on that corrected potential.", "left_out": "The energies have no zero-point or thermal part, and no spin–orbit coupling. The cell is neutral, and the surface has no defects but those named."}, "known_errors": ["Against 5 measured barriers along steps, r²SCAN+rVV10's median error is 35% (0.27 eV), and against 10 measured Ehrlich–Schwoebel barriers it is 0.15 eV (120% of their mean size), with 0.68 eV the worst. PBEsol's are 39% and 136%, and RPBE's 30% and 98%. Always guessing the median measured value would err by 18% and 0.05 eV (44%), so both miss our marks. It was noticed afterwards that one measured descent probably counts from a trap at the step's brink. Counted so, r²SCAN+rVV10's median error falls to 0.10 eV (85%), which still misses. Real steps have kinks, at which descent can be easier. On flat faces, mostly of metals, r²SCAN+rVV10's barriers have a median error of 26% against 87 measurements, which misses our mark of 20%.", "Against 26 measured adsorption energies of metal atoms, nearly all on metals, r²SCAN+rVV10's median error is 26% (0.53 eV; always guessing the measured median gives 15%), and it binds too strongly in 21. That misses our mark of 10%.", "A harder search from other starts, begun on another potential, was made for 7 random cases of this sort (1 slower one had not ended, and may do worse). It changed none of 27 barriers by over 0.03 eV, and 1 more had a value in only one of the searches. Rearranged structures are only met by chance, and it met one over 0.1 eV below the usual search's lowest in none of those cases.", "In 4 random cases at steps, one more layer with a finer k-mesh and more vacuum changed barriers by a mean of 0.02 eV (4% of their mean size) and at most 0.05 eV, and adsorption energies by a mean of 0.01 eV (1% or less of their mean size) and at most 0.01 eV. It changed one case's Ehrlich–Schwoebel barriers by more, from +0.09 to -0.06 eV by a hop, and from -0.07 to -0.16 by exchange. Wider terraces weren't tried. "], "meanings": "An adsorption energy is from the clean slab and the free atom, and is negative where the atom binds. The terrace's hop runs along the step, between the first and second rows behind the edge's own. A barrier for descending counts from the lowest site at the brink, or from the terrace's if the brink has none. An Ehrlich–Schwoebel barrier is the descent's saddle less that of the terrace's hop. In an exchange the adatom takes the place of an atom of the edge, and pushes it out to the step's foot. Exchange on the terrace and along the foot isn't covered, though on some (100) faces it is the terrace's easier move.", "doubts": ["Some of these results are doubtful; see the notes after them."], "energies_eV": {"barrier for hopping on the terrace": {"r²SCAN+rVV10": 0.917, "PBEsol": 0.974, "RPBE": 0.864}, "barrier for hopping along the step's foot": {"r²SCAN+rVV10": 0.491, "PBEsol": 0.49, "RPBE": 0.43}, "barrier for descending by a hop": {"r²SCAN+rVV10": 1.475, "PBEsol": 1.678, "RPBE": 1.371}, "Ehrlich–Schwoebel barrier, by a hop": {"r²SCAN+rVV10": 0.553, "PBEsol": 0.69, "RPBE": 0.486}, "barrier for descending by exchange": {"r²SCAN+rVV10": 0.512, "PBEsol": 0.516, "RPBE": 0.47}, "Ehrlich–Schwoebel barrier, by exchange": {"r²SCAN+rVV10": -0.409, "PBEsol": -0.471, "RPBE": -0.415}, "energy at the step's foot, from the terrace": {"r²SCAN+rVV10": -0.613, "PBEsol": -0.606, "RPBE": -0.445}, "adsorption energy at the step's foot": {"r²SCAN+rVV10": -4.712, "PBEsol": -5.474, "RPBE": -4.007}, "adsorption energy in the rearranged structure": {"r²SCAN+rVV10": -4.984}}, "agreement_between_methods": ["The barrier for hopping along the step's foot spans 0.061 eV among these 3 methods, or 13% of their mean size.", "The adsorption energy at the step's foot spans 1.467 eV among these 3 methods, or 31% of their mean size.", "Of descent by a hop and descent by exchange, descent by exchange is lower in r²SCAN+rVV10, PBEsol and RPBE.", "They agree on the sign of each energy that more than one of them gives."], "rates_per_second": {"about": "At 25, 100, 250 and 400 °C, for crossing one copy of that saddle from the site that its barrier counts from, by transition-state theory with no tunnelling or recrossing. Every method takes r²SCAN+rVV10's prefactors, which treat the adatom alone, on a held slab, as a quantum harmonic oscillator. The prefactors haven't been checked against measurements, and an error of 0.1 eV in a barrier changes a rate 49-fold at 25 °C and 5.6-fold at 400 °C.", "hopping on the terrace": {"prefactor": "4.0e12, 4.0e12, 4.0e12, 4.0e12 (from vibrations of 3.8, 3.9 and 5.3 THz at the site, and 3.8 and 5.2 THz across the saddle)", "r²SCAN+rVV10": "1.3e-3, 1.7e0, 5.8e3, 5.4e5", "PBEsol": "1.4e-4, 2.8e-1, 1.6e3, 2.0e5", "RPBE": "1.0e-2, 8.6e0, 1.9e4, 1.4e6", "fastest_over_slowest": "72, 31, 11, 6.7"}, "hopping along the step's foot": {"prefactor": "3.5e12, 3.5e12, 3.5e12, 3.5e12 (from vibrations of 3.4, 4.2 and 5.0 THz at the site, and 3.8 and 5.4 THz across the saddle)", "r²SCAN+rVV10": "1.7e4, 8.1e5, 6.4e7, 7.3e8", "PBEsol": "1.8e4, 8.4e5, 6.6e7, 7.4e8", "RPBE": "1.9e5, 5.4e6, 2.5e8, 2.1e9", "fastest_over_slowest": "11, 6.7, 3.9, 2.9"}, "descending by a hop": {"prefactor": "5.0e12, 4.9e12, 4.9e12, 4.9e12 (from vibrations of 3.9, 3.9 and 5.3 THz at the site, and 3.3 and 5.0 THz across the saddle)", "r²SCAN+rVV10": "5.8e-13, 5.9e-8, 3.0e-2, 4.4e1", "PBEsol": "2.2e-16, 1.1e-10, 3.4e-4, 1.3e0", "RPBE": "3.3e-11, 1.5e-6, 3.0e-1, 2.7e2", "fastest_over_slowest": "1.5e5, 1.4e4, 9.1e2, 2.0e2"}, "descending by exchange": {"prefactor": "4.0e12, 4.0e12, 4.0e12, 4.0e12 (assumed to be that for hopping on the terrace, so these rates may be tenfold off or more)", "r²SCAN+rVV10": "8.9e3, 4.9e5, 4.7e7, 5.8e8", "PBEsol": "7.6e3, 4.3e5, 4.3e7, 5.4e8", "RPBE": "4.6e4, 1.8e6, 1.2e8, 1.2e9", "fastest_over_slowest": "6, 4.2, 2.8, 2.2"}}, "sites_and_saddles_in_r²SCAN+rVV10": {"terrace site": {"nearest_neighbours_A": "4 Cu at 2.41", "distance_beyond_the_edge's_row_A": -3.73, "height_over_the_edge's_row_A": 1.63, "most_displaced_atom_of_the_slab": "Cu, by 0.08 Å", "adatom's_Bader_charge_e": -0.3, "adatom's_Hirshfeld_moment_muB": 0.0, "change_in_the_work_function_eV": -0.15, "atoms_around_the_adatom_A": "Rh 0.00 0.00 0.00; Cu 1.31 -1.06 -1.72; Cu -1.31 -1.05 -1.72; Cu 1.31 1.52 -1.33; Cu -1.31 1.52 -1.33; Cu 0.00 0.50 -3.23; Cu 0.00 -1.97 -3.65; Cu 2.51 0.51 -3.27; Cu -2.51 0.51 -3.27; Cu 0.00 3.00 -2.89"}, "saddle on the terrace": {"energy_over_the_terrace_site_eV": 0.917, "nearest_neighbours_A": "2 Cu at 2.32", "distance_beyond_the_edge's_row_A": -3.71, "height_over_the_edge's_row_A": 1.79, "most_displaced_atom_of_the_slab": "Cu, by 0.20 Å", "adatom's_Bader_charge_e": -0.16, "adatom's_Hirshfeld_moment_muB": 1.07, "cell's_moment_muB": 0.99, "change_in_the_work_function_eV": -0.2, "adatom's_rough_share_of_the_motion_along_the_path": 0.9, "atoms_around_the_adatom_A": "Rh 0.00 0.00 0.00; Cu 0.00 -1.11 -2.03; Cu 0.00 1.65 -1.62; Cu 2.46 1.44 -1.45; Cu -2.46 1.45 -1.45; Cu -2.47 -0.99 -1.83; Cu 2.46 -1.00 -1.83; Cu 1.26 0.52 -3.44; Cu -1.26 0.52 -3.44; Cu 0.00 -3.51 -2.30"}, "site at the brink": {"energy_over_the_terrace_site_eV": -0.005, "nearest_neighbours_A": "4 Cu at 2.41", "distance_beyond_the_edge's_row_A": -1.2, "height_over_the_edge's_row_A": 1.6, "most_displaced_atom_of_the_slab": "Cu, by 0.08 Å", "adatom's_Bader_charge_e": -0.3, "adatom's_Hirshfeld_moment_muB": 0.0, "change_in_the_work_function_eV": -0.13, "atoms_around_the_adatom_A": "Rh 0.00 0.00 0.00; Cu -1.31 -1.08 -1.70; Cu 1.32 -1.08 -1.70; Cu 1.31 1.49 -1.37; Cu -1.31 1.49 -1.37; Cu 0.00 0.49 -3.20; Cu 0.00 3.03 -2.80; Cu -2.51 0.50 -3.25; Cu 0.00 -1.99 -3.63; Cu 2.51 0.50 -3.25"}, "saddle of the descent by a hop": {"energy_over_the_terrace_site_eV": 1.47, "nearest_neighbours_A": "2 Cu at 2.35", "distance_beyond_the_edge's_row_A": 0.61, "height_over_the_edge's_row_A": 1.81, "most_displaced_atom_of_the_slab": "Cu, by 0.09 Å", "adatom's_Bader_charge_e": -0.08, "adatom's_Hirshfeld_moment_muB": 1.3, "cell's_moment_muB": 1.35, "change_in_the_work_function_eV": -0.27, "adatom's_rough_share_of_the_motion_along_the_path": 0.95, "atoms_around_the_adatom_A": "Rh 0.00 0.00 0.00; Cu -1.34 -0.34 -1.90; Cu 1.34 -0.34 -1.90; Cu 0.00 1.27 -3.23; Cu -1.26 -2.79 -2.21; Cu 1.27 -2.79 -2.21; Cu 0.00 -1.26 -3.74"}, "saddle of the descent by exchange": {"energy_over_the_terrace_site_eV": 0.508, "nearest_neighbours_A": "1 Cu at 2.33, 1 Cu at 2.36, 1 Cu at 2.41, 1 Cu at 2.54, 1 Cu at 2.73", "distance_beyond_the_edge's_row_A": -0.9, "height_over_the_edge's_row_A": 1.15, "most_displaced_atom_of_the_slab": "Cu, by 1.11 Å, with its neighbours 1 Cu at 2.31, 1 Cu at 2.33, 1 Rh at 2.36, 1 Cu at 2.57 Å", "adatom's_Bader_charge_e": -0.32, "adatom's_Hirshfeld_moment_muB": 0.0, "change_in_the_work_function_eV": -0.04, "adatom's_rough_share_of_the_motion_along_the_path": 0.41, "atoms_around_the_adatom_A": "Rh 0.00 0.00 0.00; Cu -0.88 -1.66 -1.38; Cu -0.78 2.12 -0.67; Cu 1.87 1.19 -0.96; Cu 1.73 -1.37 -1.26; Cu 0.45 0.15 -2.69; Cu -1.97 0.12 -2.81; Cu -3.13 1.12 -0.96; Cu 0.57 2.65 -2.49; Cu -3.32 -1.39 -1.33; Cu 0.51 -2.36 -3.24; Cu 3.01 0.14 -2.84"}, "site at the step's foot": {"energy_over_the_terrace_site_eV": -0.613, "nearest_neighbours_A": "2 Cu at 2.44, 2 Cu at 2.47, 1 Cu at 2.50", "distance_beyond_the_edge's_row_A": 2.53, "height_over_the_edge's_row_A": -0.01, "most_displaced_atom_of_the_slab": "Cu, by 0.08 Å", "adatom's_Bader_charge_e": -0.31, "adatom's_Hirshfeld_moment_muB": 0.0, "change_in_the_work_function_eV": -0.04, "atoms_around_the_adatom_A": "Rh 0.00 0.00 0.00; Cu 1.31 -0.92 -1.84; Cu -1.31 -0.92 -1.84; Cu -1.29 1.57 -1.41; Cu 1.29 1.57 -1.41; Cu 0.00 -2.47 -0.38; Cu 0.00 0.58 -3.38; Cu -2.51 -2.47 -0.36; Cu 2.51 -2.47 -0.36"}, "saddle along the step's foot": {"energy_over_the_terrace_site_eV": -0.122, "nearest_neighbours_A": "1 Cu at 2.34, 1 Cu at 2.47, 1 Cu at 2.50, 1 Cu at 2.51", "distance_beyond_the_edge's_row_A": 2.23, "height_over_the_edge's_row_A": 0.24, "most_displaced_atom_of_the_slab": "Cu, by 0.27 Å", "adatom's_Bader_charge_e": -0.28, "adatom's_Hirshfeld_moment_muB": 0.0, "change_in_the_work_function_eV": -0.03, "adatom's_rough_share_of_the_motion_along_the_path": 0.8, "atoms_around_the_adatom_A": "Rh 0.00 0.00 0.00; Cu 0.00 -0.65 -2.25; Cu 0.00 1.85 -1.64; Cu 1.25 -2.10 -0.55; Cu -1.25 -2.11 -0.55; Cu 2.49 -0.53 -1.93; Cu -2.49 -0.53 -1.93; Cu 2.50 1.92 -1.62; Cu -2.51 1.91 -1.62; Cu 1.28 0.92 -3.61; Cu -1.28 0.92 -3.61; Cu 0.00 -3.11 -2.45"}, "rearranged structure": {"energy_over_the_terrace_site_eV": -0.885, "nearest_neighbours_A": "2 Cu at 2.51, 2 Cu at 2.52, 1 Cu at 2.53, 2 Cu at 2.54", "distance_beyond_the_edge's_row_A": 0.02, "height_over_the_edge's_row_A": 0.1, "most_displaced_atom_of_the_slab": "Cu, by 2.47 Å, with its neighbours 1 Cu at 2.37, 1 Cu at 2.48, 1 Cu at 2.49, 1 Cu at 2.50, 2 Cu at 2.52, 1 Rh at 2.52, 1 Cu at 2.53, 2 Cu at 2.54, 1 Cu at 2.59 Å", "adatom's_Bader_charge_e": -0.37, "adatom's_Hirshfeld_moment_muB": 0.0, "change_in_the_work_function_eV": 0.01, "atoms_around_the_adatom_A": "Rh 0.00 0.00 0.00; Cu -0.01 -2.47 -0.44; Cu 1.25 -0.94 -1.97; Cu -1.27 -0.93 -1.96; Cu 1.21 1.57 -1.56; Cu -1.28 1.59 -1.49; Cu 2.54 0.03 -0.06; Cu -2.54 0.01 -0.07; Cu 2.47 2.47 0.24; Cu 2.50 -2.44 -0.43; Cu -2.53 -2.45 -0.43; Cu -0.01 0.60 -3.51"}}, "clean_surface": {"work_function_eV": {"r²SCAN+rVV10": 4.56, "PBEsol": 4.6, "RPBE": 4.28}}, "free_atom": {"moment_muB": {"r²SCAN+rVV10": 3.0, "PBEsol": 3.0, "RPBE": 3.0}}, "notes_on_the_results": {"doubts": ["The search met a structure in which the atom has gone beneath the surface, or displaced or reacted with its atoms, and which is 0.27 eV lower in r²SCAN+rVV10. So any barriers are those of a metastable adatom, and the barrier to that structure, which wasn't calculated, may be lower."]}, "run_times": ["r²SCAN+rVV10 relaxation of a bulk metal in the DFT code (1 atoms): 8 s on 8 vCPUs (AMD EPYC).", "r²SCAN+rVV10 relaxation of a clean slab (80 atoms): 394 s on 16 vCPUs (AMD EPYC).", "search for sites and paths on the learned potential PET-MAD-S v1.6.0 (81 atoms): 277 s on 8 vCPUs (AMD EPYC).", "r²SCAN+rVV10 single points that steer the search in the DFT code, 5 runs (81 atoms): 414 to 733 s each on 16 vCPUs (AMD EPYC, AMD EPYC 9755, Intel Xeon 6975P-C).", "search for sites and paths on the learned potential PET-MAD-S v1.6.0, corrected to the DFT points so far, 2 runs (81 atoms): 544 to 622 s each on 8 vCPUs (AMD EPYC).", "r²SCAN+rVV10 points that settle a minimum, and its search for lower states, in the DFT code, 4 runs (81 atoms): 988 to 1,449 s each on 16 vCPUs (AMD EPYC 9755, Intel Xeon, Intel Xeon 6975P-C).", "r²SCAN+rVV10 points that settle a saddle, and its search for lower states, in the DFT code, 4 runs (81 atoms): 1,076 to 2,036 s each on 16 vCPUs (AMD EPYC, Intel Xeon, Intel Xeon Platinum 8488C).", "r²SCAN+rVV10 single point of a clean slab, with the search for lower states, in the DFT code (80 atoms): 399 s on 16 vCPUs (AMD EPYC).", "r²SCAN+rVV10 states of a free atom in the DFT code (1 atoms): 35 s on 8 vCPUs (AMD EPYC).", "r²SCAN+rVV10 single points for the adatom's vibrations in the DFT code, 6 runs (81 atoms): 287 to 1,438 s each on 16 vCPUs (AMD EPYC, AMD EPYC 9755, Intel Xeon, Intel Xeon 6975P-C).", "PBEsol relaxation of a bulk metal in the DFT code (1 atoms): 7 s on 8 vCPUs (AMD EPYC).", "PBEsol relaxation of a clean slab, 2 runs (80 atoms): 33 to 232 s each on 16 vCPUs (AMD EPYC).", "PBEsol single point of a clean slab, with the search for lower states, in the DFT code (80 atoms): 256 s on 16 vCPUs (AMD EPYC).", "PBEsol states of a free atom in the DFT code (1 atoms): 15 s on 8 vCPUs (AMD EPYC).", "PBEsol points that settle a minimum, and its search for lower states, in the DFT code, 3 runs (81 atoms): 297 to 391 s each on 16 vCPUs (AMD EPYC).", "PBEsol points that settle a saddle, and its search for lower states, in the DFT code, 4 runs (81 atoms): 461 to 680 s each on 16 vCPUs (AMD EPYC, Intel Xeon 6975P-C).", "RPBE relaxation of a bulk metal in the DFT code (1 atoms): 6 s on 8 vCPUs (AMD EPYC).", "RPBE relaxation of a clean slab, 2 runs (80 atoms): 34 to 230 s each on 16 vCPUs (AMD EPYC).", "RPBE single point of a clean slab, with the search for lower states, in the DFT code (80 atoms): 323 s on 16 vCPUs (AMD EPYC).", "RPBE states of a free atom in the DFT code (1 atoms): 13 s on 8 vCPUs (AMD EPYC).", "RPBE points that settle a minimum, and its search for lower states, in the DFT code, 3 runs (81 atoms): 748 to 902 s each on 16 vCPUs (Intel Xeon, Intel Xeon 6975P-C, Intel Xeon Platinum 8488C).", "RPBE points that settle a saddle, and its search for lower states, in the DFT code, 4 runs (81 atoms): 538 to 1,008 s each on 16 vCPUs (AMD EPYC, AMD EPYC 9755, Intel Xeon)."]}